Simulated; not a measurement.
{"series": "XPS lines: The electrode's outermost W site at interface 1, in a stack of monoclinic HfO₂(010) between W(110) electrodes with 5.6 more O per nm², by what takes it", "what_changes": "what takes it. The atom with the hole differs too, as each member says", "about": "These values are gathered from the members' own records, and the series may have further members that aren't given here. A pair of members is compared in the methods that have both. The methods disagree on it if two put it in opposite orders, each by more than any stated margin, and it's otherwise too close to tell if one is within that margin. Signs are counted likewise. A percentage is null where the mean size is within the margin. Agreement between methods doesn't show that they're right.", "quantities": [{"quantity": "the change that the defect makes in an atom's O 1s binding energy, in eV", "methods_and_checks": ["XPS binding energies by ΔSCF in VASP 6.6.1, with plane waves to 420 eV and PAW potentials, in the meta-GGA r²SCAN, the meta-GGA LAK and the GGA PBEsol, each self-consistent. A binding energy is the total energy with one core electron taken from one atom, less the ground state's, with the atoms held. The valence electrons relax about the hole. The hole is spherical and has no spin, and the other core electrons are frozen, so there are no multiplets, spin–orbit splittings, satellites or widths. The structures were relaxed beforehand in our DFT code's r²SCAN. The runs have the one k-point (¼, ¼, 0), 0.2 eV of Gaussian smearing and no spin. The electron goes to the Fermi level, so the cell stays neutral. The hole's periodic images are removed by this study's own model of a Gaussian charge between grounded plates, with the oxide's calculated optical permittivity. The metal's electrons screen the hole, partly on its own atom, whose gain is counted in the bands within about 1 eV of the Fermi level. Holes are made only in the metal and within about 5.5 Å of it, since in so small a cell a further one and its images can pull the oxide's conduction band down to the Fermi level. The defect has the lowest form that a search found near its site, from starts that were built by rule or proposed by learned potentials. It's named as it was built, and its bonds show what it became. Only a few of the added and near atoms have a hole. Most near ones were picked for a bond to an added atom or for the largest change of their potential in our DFT code, so they aren't typical. The Fermi level sets its charge. Its own images are removed by that model too, with the static permittivity and a charge that is fitted to the far atoms' levels. Each binding energy is calculated as a difference from the same line in a gas, and put on an absolute scale by the measured O 1s at 539.9 eV in H₂O (as given in Huang, J. Chem. Theory Comput., 20, 7990, 2024). A shift uses no measured value. Against measurements, this study's HSE06 values (r²SCAN's at metals) were off on average by 0.32 eV (28.4%) in 55 shifts of atoms at interfaces or defects (with the right sign in 50 of the 51 of 0.3 eV or more), 0.33 eV (12.1%) in 16 shifts between layers (with the right sign in 16 of the 16 of 0.3 eV or more) and 0.42 eV (42% of a typical shift of 1 eV) in 38 lines counted from another element's or from a metal's Fermi level. Our marks are 25% with nine right signs in ten for each of the first two groups, and 0.5 eV for the third. By those, the first misses. Without GeO₂'s values, whose miss led us to change Ge's PAW file, the first group was 0.29 eV (26.6%) off, and the first misses. 49 more measured values have no calculated one. A measured peak's assignment to a bonding is itself often inferred, and some were measured on another shell, as Ga's and Ge's 3d. Of the shifts in the first two groups, O's 12 were 0.50 eV (32.1%) off. As a test of the frozen core, HSE06's shifts between gas molecules were set against all-electron ΔSCF in PySCF: O 1s was, on average over 15 shifts, 0.02 eV (1%) off. Each value is one atom's, in one small model, and atoms of one bonding differ by a few tenths of an eV in a glass. The core is frozen but for the hole."], "members": [{"member": "Al in place of W (built at W70), in the electrode's outer plane at interface 1: O78, bonded to the added Al, with bonds to two Hf, one Al and one W", "r²SCAN": 0.0, "LAK": 0.01, "PBEsol": -0.05}, {"member": "a vacancy of W (built at W70), in the electrode's outer plane at interface 1: O244, 2.8 Å from the defect's centre, with bonds to three W and one Hf", "r²SCAN": 0.86, "LAK": 0.89, "PBEsol": 0.8}, {"member": "a vacancy of W (built at W70), in the electrode's outer plane at interface 1: O78, 2.0 Å from the defect's centre, with bonds to two Hf", "r²SCAN": -0.59, "LAK": -0.48, "PBEsol": -0.67}], "agreement": {"margin": 0.1, "all methods": {"on_each_member's_sign": {"agree": 2, "disagree": 0, "too_close_to_tell": 1}, "on_each_pair's_order": {"agree": 3, "disagree": 0}}, "LAK against r²SCAN": {"on_each_member's_sign": {"agree": 2, "disagree": 0, "too_close_to_tell": 1}, "on_each_pair's_order": {"agree": 3, "disagree": 0}, "mean_difference": 0.05, "mean_absolute_difference_as_percent_of_the_mean_size": 10.3, "mean_absolute_difference_in_changes_between_members_as_percent_of_their_mean_size": 6.9}, "PBEsol against r²SCAN": {"on_each_member's_sign": {"agree": 2, "disagree": 0, "too_close_to_tell": 1}, "on_each_pair's_order": {"agree": 3, "disagree": 0}, "mean_difference": -0.0633, "mean_absolute_difference_as_percent_of_the_mean_size": 13.1, "mean_absolute_difference_in_changes_between_members_as_percent_of_their_mean_size": 2.1}}}, {"quantity": "the change that the defect makes in an atom's W 4f binding energy, in eV", "methods_and_checks": ["XPS binding energies by ΔSCF in VASP 6.6.1, with plane waves to 420 eV and PAW potentials, in the meta-GGA r²SCAN, the meta-GGA LAK and the GGA PBEsol, each self-consistent. A binding energy is the total energy with one core electron taken from one atom, less the ground state's, with the atoms held. The valence electrons relax about the hole. The hole is spherical and has no spin, and the other core electrons are frozen, so there are no multiplets, spin–orbit splittings, satellites or widths. The structures were relaxed beforehand in our DFT code's r²SCAN. The runs have the one k-point (¼, ¼, 0), 0.2 eV of Gaussian smearing and no spin. The electron goes to the Fermi level, so the cell stays neutral. The hole's periodic images are removed by this study's own model of a Gaussian charge between grounded plates, with the oxide's calculated optical permittivity. The metal's electrons screen the hole, partly on its own atom, whose gain is counted in the bands within about 1 eV of the Fermi level. Holes are made only in the metal and within about 5.5 Å of it, since in so small a cell a further one and its images can pull the oxide's conduction band down to the Fermi level. The defect has the lowest form that a search found near its site, from starts that were built by rule or proposed by learned potentials. It's named as it was built, and its bonds show what it became. Only a few of the added and near atoms have a hole. Most near ones were picked for a bond to an added atom or for the largest change of their potential in our DFT code, so they aren't typical. The Fermi level sets its charge. Its own images are removed by that model too, with the static permittivity and a charge that is fitted to the far atoms' levels. Each binding energy is calculated as a difference from the same line in a gas, and put on an absolute scale by the measured W 4f₇/₂ at 37.92 eV in W(CO)₆ (as given in Chen, Lawrence Berkeley Laboratory preprint LBL-11443, 1980). A shift uses no measured value. Against measurements, this study's HSE06 values (r²SCAN's at metals) were off on average by 0.32 eV (28.4%) in 55 shifts of atoms at interfaces or defects (with the right sign in 50 of the 51 of 0.3 eV or more), 0.33 eV (12.1%) in 16 shifts between layers (with the right sign in 16 of the 16 of 0.3 eV or more) and 0.42 eV (42% of a typical shift of 1 eV) in 38 lines counted from another element's or from a metal's Fermi level. Our marks are 25% with nine right signs in ten for each of the first two groups, and 0.5 eV for the third. By those, the first misses. Without GeO₂'s values, whose miss led us to change Ge's PAW file, the first group was 0.29 eV (26.6%) off, and the first misses. 49 more measured values have no calculated one. A measured peak's assignment to a bonding is itself often inferred, and some were measured on another shell, as Ga's and Ge's 3d. Of the shifts in the first two groups, W's 3 were 0.08 eV (22%) off, too small. As a test of the frozen core, HSE06's shifts between gas molecules were set against all-electron ΔSCF in PySCF: W 4f was, in one shift, 0.20 eV (5%) too large. Each value is one atom's, in one small model, and atoms of one bonding differ by a few tenths of an eV in a glass. The core is frozen but for the hole."], "members": [{"member": "Al in place of W (built at W70), in the electrode's outer plane at interface 1: W71, bonded to the added Al, with bonds to eight W, one Al and one O", "r²SCAN": -0.27, "LAK": -0.26, "PBEsol": -0.25}, {"member": "a vacancy of W (built at W70), in the electrode's outer plane at interface 1: W71, 2.7 Å from the defect's centre, with bonds to seven W and two O", "r²SCAN": 0.39, "LAK": 0.39, "PBEsol": 0.36}], "agreement": {"margin": 0.1, "all methods": {"on_each_member's_sign": {"agree": 2, "disagree": 0}, "on_each_pair's_order": {"agree": 1, "disagree": 0}}, "LAK against r²SCAN": {"on_each_member's_sign": {"agree": 2, "disagree": 0}, "on_each_pair's_order": {"agree": 1, "disagree": 0}, "mean_difference": 0.005, "mean_absolute_difference_as_percent_of_the_mean_size": 1.5, "mean_absolute_difference_in_changes_between_members_as_percent_of_their_mean_size": 1.5}, "PBEsol against r²SCAN": {"on_each_member's_sign": {"agree": 2, "disagree": 0}, "on_each_pair's_order": {"agree": 1, "disagree": 0}, "mean_difference": -0.005, "mean_absolute_difference_as_percent_of_the_mean_size": 7.6, "mean_absolute_difference_in_changes_between_members_as_percent_of_their_mean_size": 7.6}}}]}